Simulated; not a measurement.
{"formula": "Ag2HgPdCl6", "space_group": "P-1", "property": "orbital make-up of the electronic states", "method": {"name": "r²SCAN+rVV10, with Löwdin's projections of the states", "program": "our DFT code", "known_error": "In our tests on 61 crystals, our DFT code and VASP agreed within 0.05 eV on a centre and 1 point on a share nine times in ten, but another choice of orbitals often changes a share by 10 to 60% of itself, and typically moves a centre by 0.1 eV, or by 0.3 for an early metal's d and 0.7 for a metal's p."}, "notes": ["Our DFT code projects the states on free atoms' orbitals, made orthogonal by Löwdin's method, and our own script averages over energy, so counts and shares are approximate.", "A shell's centre is the mean energy of the middle 80% of its filled states, over all its element's atoms, and its marks are the means around their 10% and 90% points. Its count includes its share of the bonds, so a formally empty shell has one too.", "Energies are from the valence-band top, and states are counted down to −12 eV, or −17 for Hg 5d and Cl 3p. A shell may have gaps between its marks, so its centre is a mean and needn't be a level. Weight in a distant band can pull a mark far out, and the centre too.", "The shares of the highest filled and the lowest empty state are means over any states that are degenerate with them. Those within 0.3 eV can differ, since a flatter band nearby can outweigh that state.", "The rest of the states lies in shells that aren't named, such as most elements' outer s, or in no orbital, as between the atoms. Most metals' empty p shells aren't projected on, so their neighbours' counts and shares take in part of that weight.", "These states are calculated without spin–orbit coupling, which would split Hg 5d.", "The remaining notes are on the crystal's structure and ground state.", "r²SCAN+rVV10 puts Cu's and Ag's filled d levels too high, so such a compound's gap is typically 1 to 2 eV too narrow, and can close."], "caution": "The crystal's structure or ground state is in some doubt; see the notes after the results.", "structure": {"cell": {"a": 6.088, "b": 6.157, "c": 7.492, "alpha": 67.93, "beta": 82.25, "gamma": 65.37}, "sites": [["Ag", "2i", 0.2306, 0.5314, 0.5118], ["Hg", "1a", 0, 0, 0], ["Pd", "1f", 0.5, 0, 0.5], ["Cl", "2i", 0.1009, 0.5635, 0.1863], ["Cl", "2i", 0.2371, 0.8271, 0.6833], ["Cl", "2i", 0.4428, 0.8966, 0.2477]], "relaxed_in": "r²SCAN+rVV10", "starting_structure": "a calculated one from the Alexandria database"}, "values": {"filled_shells": {"Ag 4d": {"electrons_per_atom": 9.9, "centre_eV": -2.12, "lower_mark_eV": -3.6, "upper_mark_eV": -0.7}, "Hg 5d": {"electrons_per_atom": 9.9, "centre_eV": -6.19, "lower_mark_eV": -7.0, "upper_mark_eV": -4.5}, "Pd 4d": {"electrons_per_atom": 8.8, "centre_eV": -1.94, "lower_mark_eV": -4.7, "upper_mark_eV": -0.2}, "Cl 3p": {"electrons_per_atom": 5.5, "centre_eV": -2.72, "lower_mark_eV": -4.8, "upper_mark_eV": -0.6}}, "shares_within_0.3_eV_of_the_valence_band_top_percent": {"Cl 3p": 43, "Pd 4d": 34, "Ag 4d": 20, "the rest": 2}, "shares_within_0.3_eV_of_the_conduction_band_bottom_percent": {"Cl 3p": 49, "Pd 4d": 41, "Hg 5d": 1, "the rest": 8}, "shares_of_the_highest_filled_state_percent": {"Cl 3p": 48, "Pd 4d": 30, "Ag 4d": 19, "Hg 5d": 1, "the rest": 2}, "shares_of_the_lowest_empty_state_percent": {"Cl 3p": 46, "Pd 4d": 42, "the rest": 11}}, "ground_state": {"method": "r²SCAN+rVV10", "program": "our DFT code", "energy_above_hull_meV_per_atom": 37, "magnetic_order": "none"}, "notes_on_the_results": {"notes": ["The remaining notes are on the crystal's structure and ground state.", "The crystal's relaxation moved far from the starting structure."]}, "run_times": {"this_property": ["Our DFT code, r²SCAN+rVV10 single point with density of states (10 atoms, 100 k-points, 880-point k-mesh for the density of states): 39 s on 16 vCPUs (Intel Xeon)."]}}